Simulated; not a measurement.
{"step": "SiHCl* → SiCl* + H*", "face": "C54-TiSi₂(111)", "about": "Part of a network of reactions for the thermal atomic layer deposition of TiSi2 on itself. The slab was cut from the crystal at rev-vdW-DF2's lattice (a = 4.805, b = 8.267, c = 8.541 Å), and is 6.9 Å thick, with its lowest 42% of atoms held and Si outermost. In rev-vdW-DF2 it had the lowest surface energy of 26 endings of 9 low-index faces that aren't polar, each in its smallest cell, at chemical potentials midway between those of the film's equilibria with its two neighbouring solids. In rev-vdW-DF2's tests of this slab with Cl, CO and an adatom, a finer k-mesh than the energies' moved an energy of adsorption by up to 0.01 eV (1.1%), a wider cell (where the site was the same) by 0.006 eV (0.5%), and more held layers by 0.04 eV (3.5%), where the percentages are of those energies' mean size. The film is taken to be this form of the crystal, though it may grow in another, or be amorphous.", "method": "Plane-wave PAW DFT in our DFT code. rev-vdW-DF2 made the structures and vibrations, from starts that learned potentials proposed, and r²SCAN+rVV10, optB88-vdW and RPBE are single points on those structures. optB88-vdW is close kin to rev-vdW-DF2, so their agreement shows little, and RPBE has no dispersion, so it binds large fragments too weakly. A star marks what is adsorbed. Each fragment is alone in its cell on a clean face, where a film that grows is crowded and rough. Energies are electronic, with no zero-point energy unless they say so. The slab is Ti24Si48, with its lowest 30 atoms held, in a cell of 1.36 nm² by 22.5 Å, with a dipole correction. Its k-mesh is 2×2 shifted for structures and 3×3 for energies, which are extrapolated from a Gaussian smearing of 0.2 eV. Each energy had a search for lower electronic states. rev-vdW-DF2's also tested for a magnet, and the other methods have spin only where it found one. Wavenumbers are with the slab held still, so by the reduced mass the stretch of a bond to one of its atoms is too low, by up to about half where that atom is much the lighter. Reactants and products are each at their lowest found, and apart, from runs that aren't among those timed here. Atoms count as bonded within 1.22 times the sum of their covalent radii plus 0.1 Å, and hollows of different stacking aren't told apart.", "search": "The learned potential PET-MAD began 18 scans and 40 guesses with the bonds half made, and refined the lowest, which it also tried at 24 other places. Another learned potential climbed from 32 copies of the lowest tops. DFT tried 3 of the lowest paths, and a lower one may exist. Moves between sites and conformers are taken to be faster than the step. One calculator jumped between all these structures, which is the likely cause of any warning on its trajectory's energy.", "known_errors": ["Against 15 barriers of small molecules on Ru, Rh, Ir and NiAl, derived from measurements (three are those of functionals that match molecular beams, one of them RPBE), the mean absolute error was 0.41 eV (46% of the mean size) in rev-vdW-DF2, 0.50 (55%) in r²SCAN+rVV10, 0.35 (39%) in optB88-vdW and 0.16 (18%) in RPBE. On average rev-vdW-DF2 put the 7 from the gas 0.56 eV (77%) too low, the 5 splittings on the surface 0.29 eV (31%) too low and the 3 recombinations 0.28 eV (22%) too high. In rev-vdW-DF2, 29 differences between them of over 0.2 eV (0.87 on average) were 58% off, and 86% had the right sign. So rev-vdW-DF2 missed our pass mark (0.2 eV and 25%, with differences under 50% off and 85% right in sign). RPBE met it. Trends between faces are barely tested. No measured case had a halogen, a precursor or a large ligand, or was on Mo or a silicide.", "A random 162 steps were searched again on PET-MAD alone, about three times as hard and from another seed. In rev-vdW-DF2 its top was over 0.1 eV lower (about 14% of a typical barrier) in 24, and that much higher in 11. Only 10 of the lower ones were converged saddles that lead to the products, and those were at most 0.5 eV lower.", "As a test of the program alone, VASP made r²SCAN+rVV10 single points on the same structures for 1099 steps of smaller fragments without spin. Its barriers differed from our DFT code's by a mean 0.004 eV (0.6% of their mean size), and by at most 0.03."], "outcome": "The top is a saddle that was converged on DFT's forces, with a negative curvature along its mode. DFT relaxations from its two sides gave the structures before and after it. Those could stop at 0.05 eV/Å, so either may be a shelf and no true minimum.", "top_above_the_reactants_eV": {"rev-vdW-DF2": 0.51, "r²SCAN+rVV10": 0.65, "optB88-vdW": 0.63, "RPBE": 0.7, "range": "0.19 eV, 31% of their mean size (0.14 eV without RPBE)"}, "reaction_energy_eV": {"rev-vdW-DF2": 0.04, "r²SCAN+rVV10": 0.12, "optB88-vdW": 0.15, "RPBE": 0.22, "range": "0.18 eV, 136% of their mean size (0.11 eV without RPBE)", "signs": "agree"}, "rates": {"about": "By transition-state theory, at kT/h over the highest in free energy of the top and the two sides, with no tunnelling, diffusion or count of equivalent paths. Where two fragments meet, a constant is per site, and is to be multiplied by both coverages. The adsorbate's atoms vibrate harmonically on a rigid slab, with imaginary modes and those under 50 cm⁻¹ raised to that, which understates the entropy of what is loosely bound.", "°C": [200, 300, 400], "forward": {"rev-vdW-DF2_zero_point_change_to_the_top_eV": -0.08, "rev-vdW-DF2_prefactor_over_the_top_at_300_°C_per_s": "3.9e+12", "log10_rate_constant_per_s": {"rev-vdW-DF2": [7.9, 8.8, 9.4], "r²SCAN+rVV10": [6.5, 7.6, 8.4], "optB88-vdW": [6.7, 7.7, 8.5], "RPBE": [5.9, 7.1, 8.0], "range": [2.0, 1.7, 1.4], "range_without_RPBE": [1.4, 1.2, 1.0]}}, "backward": {"rev-vdW-DF2_zero_point_change_to_the_top_eV": -0.06, "rev-vdW-DF2_prefactor_over_the_top_at_300_°C_per_s": "1.1e+13", "log10_rate_constant_per_s": {"rev-vdW-DF2": [8.6, 9.4, 10.0], "r²SCAN+rVV10": [8.0, 9.0, 9.6], "optB88-vdW": [8.4, 9.3, 9.9], "RPBE": [8.5, 9.3, 9.9], "range": [0.6, 0.4, 0.4], "range_without_RPBE": [0.6, 0.4, 0.4]}}}, "in_rev-vdW-DF2": {"apart": {"SiHCl*": "Si to 2 Si and 1 Ti", "H*": "H to 1 Si and 1 Ti", "SiCl*": "Si to 3 Si and 2 Ti"}, "along_the_path": {"before": {"eV_against_the_top_on_the_structures_mesh": -0.19, "parting_Si1–H2_Å": 1.66, "bonded": "Si to 3 Si and 2 Ti; H to 1 Ti"}, "top": {"eV_against_the_top_on_the_structures_mesh": 0.0, "parting_Si1–H2_Å": 2.32, "bonded": "Si to 3 Si and 2 Ti; H to 1 Ti"}, "after": {"eV_against_the_top_on_the_structures_mesh": -0.44, "parting_Si1–H2_Å": 3.34, "bonded": "Si to 3 Si and 2 Ti; H to 1 Si and 1 Ti"}}, "at_the_top": {"bonds_to_the_slab_Å": {"Si1–Si(s)": [2.36, 2.59, 2.82], "Si1–Ti(s)": [2.52, 2.62], "H2–Ti(s)": [1.78]}, "own_bonds_Å": {"Si1–Cl3": 2.07}, "bader_charge_e": -0.63, "bader_charges_e": {"Si1": 0.47, "H2": -0.36, "Cl3": -0.74}, "work_function_eV": {"clean": 4.68, "with_it": 4.8}, "d_band_centre_of_the_bonded_atoms_when_clean_eV": 1.08, "largest_move_of_a_slab_atom_Å": 0.69, "wavenumbers_cm-1": "437i 69 75 177 215 264 407 532 1465", "structure_Å": "Si1 0.00 0.00 0.54; H2 2.31 0.07 0.80; Cl3 -0.36 0.53 2.51; Ti(s) -0.93 0.82 -1.77; Ti(s) 2.02 0.00 -0.96; Si(s) 0.90 2.40 -0.64; Si(s) -1.79 -1.42 -0.68; Si(s) 0.69 -2.21 0.11"}}, "run_times": ["a search for a fragment's poses with the learned potential PET-MAD (75 atoms): 164 s on 16 vCPUs (AMD EPYC).", "a search for a step's saddles with the learned potential PET-MAD (75 atoms): 743 s on 16 vCPUs (AMD EPYC).", "rev-vdW-DF2 search for a saddle and its ends in our DFT code, with the learned potential PET-MAD choosing the steps, 2 runs (75 atoms): 324 to 960 s each on 16 vCPUs (AMD EPYC, Intel Xeon).", "rev-vdW-DF2 relaxation of a slab in our DFT code (72 atoms): 25 s on 16 vCPUs (AMD EPYC).", "rev-vdW-DF2 single point on a slab in our DFT code, with a search for lower electronic states, 3 runs (72 to 75 atoms): 15 to 273 s each on 16 vCPUs (AMD EPYC).", "r²SCAN+rVV10 single point on a slab in our DFT code, with a search for lower electronic states, 2 runs (72 to 75 atoms): 68 to 113 s each on 16 vCPUs (AMD EPYC).", "optB88-vdW single point on a slab in our DFT code, with a search for lower electronic states, 2 runs (72 to 75 atoms): 23 to 58 s each on 16 vCPUs (AMD EPYC).", "RPBE single point on a slab in our DFT code, with a search for lower electronic states, 2 runs (72 to 75 atoms): 31 to 40 s each on 16 vCPUs (AMD EPYC).", "searches for saddles and their ends with a learned potential, and not DFT (75 atoms): 16 s on one shared H100.", "rev-vdW-DF2 force constants of an adsorbate by finite differences in our DFT code (75 atoms): 246 s on 16 vCPUs (AMD EPYC)."]}